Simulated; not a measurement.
{"formula": "Mg3CdPo4", "space_group": "P-43m", "property": "refractive index and optical absorption", "method": {"name": "r²SCAN with spin–orbit coupling, by independent particles, with the shift that would give HSE06's gap without the coupling, and without excitons, local fields or phonons", "program": "dft", "known_error": "In our tests it missed 15 measured gaps of compounds of Tl, Pb or Bi by 0.4 eV on average, mostly too low, and eight refractive indices were 4% too high."}, "notes": ["Each transition is smeared by 0.1 eV, which limits how well an onset is placed.", "The remaining notes are on the crystal's structure and ground state.", "Nearly all the compounds of Po from which the hull is built are copies of like elements' compounds, so a missing competing phase is likelier than usual.", "The ground state's two gaps alone don't show whether spin–orbit coupling has inverted the bands.", "Without spin–orbit coupling, the gap in r²SCAN+rVV10 of a compound of Pb, Bi or Po can be far wider than the real one, as it is in PbTe and Bi₂Te₃.", "With spin–orbit coupling a gap in r²SCAN+rVV10 is usually too narrow, unless the bands are inverted, so it needn't be nearer the real one than the gap without."], "caution": "Some of these results are doubtful; see the notes after them.", "values": {"refractive_index_at_long_wavelengths": 2.8, "electronic_permittivity": 7.82, "refractive_index_at_589_nm": 3.09, "abbe_number": null, "onset_of_direct_absorption_at_1_per_μm_eV": 0.79, "onset_above_band_gap_eV": 0.08, "onset_of_direct_absorption_at_10_per_μm_eV": 2.16, "direct_absorption_at_589_nm_per_μm": 8.5, "efficiency_of_an_ideal_solar_cell_0.5_μm_thick_by_direct_absorption_percent": 21.7}, "structure": {"cell": {"a": 6.646}, "sites": [["Mg", "3c", 0, 0.5, 0.5], ["Cd", "1a", 0, 0, 0], ["Po", "4e", 0.2528, 0.2528, 0.2528]], "relaxed_in": "r²SCAN+rVV10", "starting_structure": "a guess, made by putting other elements into another crystal's structure, with its cell estimated from like compounds, by learned potentials and a fit to DFT's volumes"}, "ground_state": {"method": "r²SCAN+rVV10", "program": "dft", "energy_above_hull_meV_per_atom": 3, "magnetic_order": "none"}, "notes_on_the_results": {"notes": ["Every transition is moved up by 0.15 eV, which without the coupling would make the least direct gap 1.42 eV, as in HSE06. The coupling narrows r²SCAN's least direct gap by 0.71 eV, to 0.56 eV, which the shift makes 0.71 eV. It narrows r²SCAN's band gap by 0.71 eV, and the same change turns the 1.42 eV in HSE06 into 0.71 eV.", "Up to 8 eV, the mean ε₂, smoothed by 0.1 eV, has a peak of 12 at 4.6 eV.", "Light of 589 nm lies above the direct gap, so the index there is the real part of a complex one, which we haven't tested and which can change fast with the wavelength. The index doesn't rise from 656 nm to 486, where it is 3.04 and 3.02, so it has no Abbe number.", "Sunlight (AM1.5G) offers 60.2 mA/cm² above the band gap of 0.71 eV, of which a film 500 nm thick on a mirror, with no reflection at its front, absorbs 54.9. With only the radiative loss of a perfect absorber with that gap, a film's efficiency would be 21.7%.", "Without the coupling, by the same functional and shift, absorption would reach 1 per μm at 1.46 eV, which is 0.04 eV above its band gap of 1.42 eV; at 589 nm the absorption would be 5.1 per μm and the index 2.95; a film's efficiency would be 30.8%."]}, "run_times": {"this_property": ["r²SCAN single point, 2 runs (8 atoms): 4 s (32 k-points) and 8 s (128 k-points) on 4 vCPUs (AMD EPYC).", "r²SCAN single point with band energies, 2 runs (8 atoms, 32 k-points): 5 s (bands at 2 k-points) and 11 s (bands at 19 k-points) on 4 vCPUs (AMD EPYC).", "HSE06 single point with band energies (8 atoms, 54 k-points, bands at 1 k-point): 34 s on 16 vCPUs (Intel Xeon).", "r²SCAN+SOC single point with band energies (8 atoms, 32 k-points, with a search for the band edges over many further k-points): 59 s on 16 vCPUs (AMD EPYC).", "r²SCAN+SOC single point with independent-particle optics (8 atoms, 5×5×5 k-mesh, 25×25×25 k-mesh for the optics, 100 empty bands): 18 min on 32 vCPUs (AMD EPYC).", "r²SCAN single point with independent-particle optics (8 atoms, 5×5×5 k-mesh, 25×25×25 k-mesh for the optics, 50 empty bands): 8.3 min on 16 vCPUs (Intel Xeon).", "r²SCAN single point with independent-particle optics (8 atoms, 54 k-points, 50 empty bands, k·p interpolation between the k-points): 75 s on 4 vCPUs (AMD EPYC).", "Together these used 13 vCPU-hours."]}}